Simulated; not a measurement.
{"formula": "La3Ni7Ga2", "space_group": "R-3m", "property": "Bader charges", "method": {"name": "r²SCAN, with Bader's analysis of the density", "program": "our DFT code", "known_error": "In our tests on over 100 crystals, our DFT code's and VASP's mean charges of an element differed by 0.01 e in the median, and by about 0.3 e at most, in perchlorates, where our DFT code's match a calculation with all the electrons."}, "notes": ["Sites are numbered by element in the order of the structure's list, and are given only where an element's atoms differ by 0.05 e or more.", "A Bader charge is not an oxidation state: in a salt it's usually smaller, and in an alloy it also counts how the atoms share the space.", "Our own script averages the atoms' charges, and gives any maximum of the density on a bond between two like atoms of a non-metal or metalloid to those atoms.", "Electrons between the atoms, as in an electride, count as an atom's unless the density has a maximum there."], "structure": {"cell": {"a": 5.248, "c": 24.08}, "sites": [["La", "3a", 0, 0, 0], ["La", "6c", 0, 0, 0.1432], ["Ni", "3b", 0, 0, 0.5], ["Ni", "18h", 0.1593, 0.8407, 0.4137], ["Ga", "6c", 0, 0, 0.329]], "relaxed_in": "r²SCAN", "starting_structure": "a calculated one from the Alexandria database"}, "values": {"mean_charges_e": {"La": 1.25, "Ni": -0.53, "Ga": -0.02}, "charges_of_unlike_sites_e": {"La1": 1.37, "La2": 1.19}, "mean_basin_volumes_Å3": {"La": 20.1, "Ni": 14.7, "Ga": 14.0}}, "ground_state": {"method": "r²SCAN", "program": "our DFT code", "energy_above_hull_meV_per_atom": 43, "magnetic_order": "none"}, "run_times": {"this_property": ["Our DFT code, r²SCAN single point with Bader charges (12 atoms, 500 k-points): 39 s on 4 vCPUs (AMD EPYC)."]}}